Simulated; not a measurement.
{"film": "amorphous Ga–Zn oxide (Ga:Zn = 1:5)", "defect": "one added H", "method": "Plane-wave PAW DFT in VASP 6.6.1, with the potentials In_d, Ga_d_GW, Zn, O and H, at 450 eV, in a periodic amorphous cell of about 72 metal atoms, made self-consistent at the one k-point (¼, ¼, ¼). Each run begins with a rough one in PBEsol, which in a charged cell gives a BRMIX warning, as it starts from neutral atoms. Every run is a single point at a structure that r²SCAN relaxed in our DFT code, in a cell that a learned potential had quenched. A defect's structure is a minimum from a search about one site. It needn't be the lowest there, nor its charge the stable one. The cell has one defect for about 100 O, and a uniform background cancels any charge. Its O are matched to the perfect film's by the least movement, which also names any vacant site, and a distance from the defect is from the nearest of that site and its H. r²SCAN and LAK are meta-GGAs, and HSE06 is a screened hybrid. A shift is a core electron's binding energy, as XPS sees it, less its element's mean in the perfect cell. An initial-state shift has no hole, and is that of the depth of r²SCAN's 1s level, for the metals too. A shift with the hole comes from the cost in total energy of taking an electron from one atom's O 1s, In 3d, Ga 2p or Zn 2p shell and out of the cell, while the valence electrons relax, without spin, and the atoms and the other core electrons are held. That cost less the 1s level's depth is set against its mean over eight O, or two atoms of that metal, drawn at random from the perfect cell, and the difference is added to the initial-state shift. A defect's cell is aligned with the perfect one on the levels of the half of the atoms that lie furthest from the defect. The atoms described are any hydroxyl's O, the nearest metal to any H on metal and, where electrons are trapped, the nearby metal or pair of metals whose spheres gain most s electrons in r²SCAN. Beside an H, those must also match the metals that hold the electrons in our DFT code. If that leaves no O or no metal, the most changed one is added, which is that within 4 Å whose 1s level the defect moves most, up or down. In, Ga and Zn count as bonded to O within 2.65, 2.35 and 2.5 Å, and to H within 2.45, 2.2 and 2.25, and H to O within 1.3.", "film's_making": "The film is modelled by 7 cubic, periodic and stoichiometric cells of 150 atoms, with no surface and no hydrogen of their own. A learned potential cooled each from a melt, at 30 K/ps from 1,900 to 700 K, at no pressure. Most compositions were cooled more slowly, but those like this one then tend to crystallise. 1 more of this film's cells was dropped for beginning to crystallise. r²SCAN relaxed the cells to zero pressure, though a cube keeps a shear stress of about 1 GPa, and aged them: it put a vacancy (neutral, and +2) or a proton at each O, or a hydride beside each metal atom, relaxed, undid that and relaxed again, and kept any form that was over 0.04 eV lower with no O–O or metal–metal bond. A wider search can still find lower ones. A sputtered or ALD film isn't made so, and its structure may differ.", "known_errors": "An initial-state shift can have the wrong sign beside a defect: in our first 450 or so defects, r²SCAN's hole added 0.4 to 1.0 eV at a hydroxyl, and took 0.3 to 1.0 eV from a metal with trapped electrons, 0.2 ± 0.1 from a hydride's metal and 0.1 ± 0.2 from an O beside a vacancy. Beside a charged defect that was alone, with no free carriers, the shifts would be roughly 0.2 eV higher for each positive charge and lower for each negative one, which can be 100% of them, and that isn't added. The few drawn atoms leave the zero of the shifts with a hole unsure by about 0.04 eV, or 8% of a shift of 0.5 eV. In five defects' cells, a cutoff of 600 eV or four k-points moved r²SCAN's shifts by at most 0.01 eV, or 2% of their mean size. Between gases, such shifts were within about 5% of those of PySCF with all electrons, though each metal had only two or three gases. No larger cell was tried, and no second code has repeated a film.", "lab_check": "Against hydroxyls' measured O 1s shifts in eight crystalline hydroxides and oxyhydroxides, r²SCAN's were 14% (0.16 eV) off on average, mostly too small, which passes our bar of 25%. LAK's and HSE06's were 12% off. In amorphous InGaZnO₄, ZnGa₂O₄ and ZnAl₂O₄, seven separations of O 1s from a metal's line, less the same in that metal's own oxide, were 92% (0.23 eV) off in r²SCAN, which misses that bar, though the sources themselves scatter by 0.1 to 0.3 eV. The shifts of metal–metal bonds in GaSe and InSe had the right sign and were 33% too small, but are too few for a test. No shift at a vacancy or a hydride was checked.", "series": "XPS shifts: added H atoms in amorphous Ga–Zn oxide (Ga:Zn = 1:5)", "cell": {"name": "cell 1, site 86", "atoms_with_no_defect": "Ga12 Zn60 O78", "side_Å": 12.43, "film's_density_g/cm³": 5.27}, "charge": "−1", "hydrogen_is": "H on metal", "atoms_within_4_Å_of_the_defect_or_described_below,_by_their_numbers_in_this_cell,_xyz_in_Å": "H 150: 0.00 0.00 0.00; Zn 52: -0.83 -1.38 -0.47; Zn 58: 1.99 -0.20 0.23; Zn 70: 0.32 0.91 -1.93; O 136: -0.04 -0.95 -2.37; O 79: 1.73 -0.18 2.07; O 144: 2.19 1.13 -1.22; O 98: -1.53 1.83 -1.65; O 95: 1.97 -2.12 -0.40; O 80: -2.72 -1.15 -0.05; Zn 39: -2.87 0.73 -0.56; O 126: -0.33 -2.47 1.74; O 86: 0.42 3.00 0.54; Ga 8: -1.21 2.99 -0.23; Ga 6: 0.68 -1.42 2.87; O 75: -2.40 2.09 0.83; Zn 59: 1.74 -1.77 -2.37; Zn 44: 0.73 -3.42 0.37; Zn 54: 2.19 2.81 -0.27; O 106: -0.68 -3.43 -1.00; Zn 43: 2.17 1.39 3.06", "about_this_form": ["This form came from a search for H on metal, which usually isn't the lowest at this charge: in r²SCAN a hydroxyl beside a metal–metal bond is often lower."], "atoms": [{"line": "O 1s of atom 136", "is": "the most changed O within 4 Å", "neighbours_(and_how_many_O_each_metal_has)": "Zn at 1.92 Å (4 O), Zn at 1.95 Å (4 O), Zn at 1.96 Å (4 O), Zn at 2.10 Å (3 O)", "from_the_defect_Å": 2.55, "in_the_perfect_film": "Zn at 1.95 Å (4 O), Zn at 1.99 Å (4 O), Zn at 2.00 Å (4 O), Zn at 2.02 Å (4 O)", "moved_from_there_Å": 0.38, "initial-state_shift_in_r²SCAN_eV": -0.37, "of_which_the_change_from_the_perfect_film_eV": -0.69, "shift_with_the_hole_eV": {"r²SCAN": -0.5, "LAK": -0.54, "HSE06": -0.56}}, {"line": "Zn 2p of atom 52", "is": "the nearest metal to an H on metal", "neighbours": "O at 1.94, 2.10 and 2.13 Å; H at 1.68 Å; nearest metal Zn at 2.71 Å", "from_the_defect_Å": 1.68, "in_the_perfect_film": "O at 1.88, 1.99, 2.05 and 2.17 Å; nearest metal Zn at 2.63 Å", "moved_from_there_Å": 0.34, "initial-state_shift_in_r²SCAN_eV": 0.18, "of_which_the_change_from_the_perfect_film_eV": -0.18, "shift_with_the_hole_eV": {"r²SCAN": 0.03, "LAK": 0.03, "HSE06": -0.04}}], "other_atoms_within_4_Å": {"columns": "the atom (and its neighbours), its distance from the defect in Å, its initial-state shift in r²SCAN, and the change in that from the perfect film, in eV", "rows": ["Zn 58 (4 O and 1 H, was 4 O) 2.01 -0.35 -0.09", "Zn 70 (4 O and 1 H, was 4 O) 2.16 -0.23 -0.23", "O 79 (GaZn2) 2.70 -0.80 -0.31", "O 144 (Zn4) 2.75 -0.09 -0.15", "O 98 (GaZn3) 2.90 0.33 -0.15", "O 95 (Zn4) 2.92 -0.25 -0.20", "O 80 (Zn4) 2.95 -0.37 -0.18", "Zn 39 (4 O) 3.02 -0.14 -0.03", "O 126 (GaZn2, was GaZn3) 3.04 -0.29 -0.42", "O 86 (Ga2Zn) 3.08 0.16 -0.04", "Ga 8 (4 O) 3.23 -0.03 -0.03", "Ga 6 (4 O) 3.27 -0.51 -0.21", "O 75 (Ga2Zn) 3.29 0.12 -0.06", "Zn 59 (4 O) 3.43 -0.49 -0.24", "Zn 44 (4 O) 3.52 -0.19 -0.20", "Zn 54 (4 O) 3.57 -0.20 -0.05", "O 106 (GaZn3) 3.64 0.22 -0.14", "Zn 43 (4 O) 4.00 -0.39 0.00"]}, "initial-state_shifts_in_r²SCAN_of_the_cell's_78_O": {"mean_change_from_the_perfect_film_of_the_10_within_4_Å_eV": -0.23, "greatest_eV": {"here": 1.2, "at_the_same_sites_in_the_perfect_film": 1.14}, "number_over_+0.8_eV": {"here": 1, "at_the_same_sites_in_the_perfect_film": 1}}, "rough_addition_to_the_shifts_beside_the_defect_if_it_were_alone,_with_no_background_or_free_carriers,_as_a_point_charge_in_the_film's_calculated_static_permittivity_eV": -0.24, "mean_seconds_for_one_hole_on_16_vCPUs,_with_the_last_two_starting_from_r²SCAN's_orbitals": {"the start in PBEsol": 251, "r²SCAN": 324, "LAK": 401, "HSE06": 2842}, "run_times": ["r²SCAN ground state, with core levels and field gradients, in VASP, 2 runs (150 to 151 atoms): 291 to 460 s each on 16 vCPUs (AMD EPYC, Intel Xeon).", "single points with a core hole in r²SCAN, then LAK, then HSE06, in VASP, 2 runs (151 atoms): 3,419 to 4,222 s each on 16 vCPUs (AMD EPYC).", "LAK ground state, with core levels and field gradients, in VASP (151 atoms): 414 s on 16 vCPUs (Intel Xeon).", "HSE06 ground state, with core levels and field gradients, in VASP (151 atoms): 2,268 s on 16 vCPUs (Intel Xeon)."]}